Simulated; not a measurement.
{"material": "amorphous B₇₇N₂₃ at 2.169 g/cm³", "family": "covalent amorphous films", "design": {"base": "B", "second": "N", "second_percent": 23, "third": null, "third_percent": 0, "fourth": null, "fourth_percent": 0, "packing": 74}, "nominal_atomic_percent": {"B": 77.0, "N": 23.0}, "method": "One cell of this glass, which learned potentials quenched from the melt and DFT then relaxed. One cell's values scatter about the glass's. Springs hindered gas molecules from forming while it was hot, and where there is Si they also hinder any O from bonding to C or H. The density is an input. So fast a quench leaves far more dangling bonds than a real film has, and the composition may really crystallise or unmix. VASP then calculated the cells in r²SCAN+rVV10 at one k-point, without spin. A cell counts as relaxed if no force is over 0.15 eV/Å. A learned potential proposes how the ions follow a strain or a field, and directions in which it slides are pinned. That can leave one cell's modulus a fifth too high. The moduli are Voigt's averages, an upper bound. Neighbours are counted within 0.4 Å of the sum of their covalent radii but not across four-membered rings, and their means are over the atoms other than hydrogen. The mean bond length averages each kind of bond's median, and leaves out bonds to hydrogen. The formation energy is from the elements' crystals and molecules, whose runs had their own cutoff and k-meshes, with no correction. The electrons' responses are plain r²SCAN's. The spectrum is of independent electrons on a finer mesh, with the empty bands raised by HSE06's shift. The index is at 633 nm, from ε∞ in a finite field, with that spectrum's dispersion. A defect's absorption can pull a cell's index below √ε∞.", "check_against_measurements": {"summary": "Against measurements on deposited films, at their measured densities, this method's mean error, and its root-mean-square error in a change, were: Young's modulus 15% high and 31% (9 cases, and 4 with no value); index 31% high and 76% (10 cases, and 7 with no value); dielectric constant κ 4% low and 23% (13 cases, and 1 with no value). Over amorphous materials of all sorts, they were 1% high and 2% for 50 bond lengths, and 1% high and 13% for 53 coordination numbers. The index did no better than predicting no change. No formation energy or thermal conductivity was compared.", "properties": {"Young's modulus": {"bar": "missed, with an error in a change of 31%, against a bar of 22% and 143% for predicting no change", "least_change_taken_as_resolved": "37%"}, "dielectric constant κ": {"bar": "missed, with an error in a change of 23%, against a bar of 15% and 40% for predicting no change", "least_change_taken_as_resolved": "27%"}, "mean bond length": {"bar": "missed, with an error in a change of 2.7% among films, against a bar of 2% and 22% for predicting no change", "least_change_taken_as_resolved": "4%"}, "mean coordination number": {"bar": "missed, with an error in a change of 13% (15% among films), against a bar of 10% and 69% for predicting no change", "least_change_taken_as_resolved": "17%"}}, "failed": {"refractive index": "an error in a change of 76%, against a bar of 3.5% and 18% for predicting no change"}}, "doubts": ["Its gap in r²SCAN is under 0.25 eV on the spectrum's finer mesh, and defect levels often inflate such a cell's ε∞, which here is 10.7."], "atoms_in_the_cell": {"B": 77, "N": 23}, "density_g_per_cm3": 2.169, "youngs_modulus_gpa": 246.205, "mean_coordination": 4.42, "mean_bond_length_angstrom": 1.682, "formation_energy_ev_per_atom": -0.261, "pressure_gpa": -3.259, "bulk_modulus_gpa": 144.177, "shear_modulus_gpa": 101.287, "electronic_dielectric_constant": 10.733, "hse06_gap_between_levels_at_gamma_ev": 0.743, "failures": ["It gave no ions' response. The learned potential, which proposes the ions' moves, kept sliding into other minima."], "structure_from_the_learned_potential": {"cubic_cell_side_angstrom": 9.597, "positions_angstrom": {"B": [[5.582, 3.934, 8.383], [3.252, 7.693, 5.881], [6.42, 6.036, 0.247], [1.196, 2.557, 0.005], [8.272, 9.36, 2.533], [3.952, 7.977, 2.333], [5.714, 1.253, 1.876], [5.399, 4.227, 3.43], [4.3, 8.562, 0.683], [8.456, 5.092, 8.884], [0.679, 4.266, 1.878], [5.839, 6.403, 7.44], [8.154, 2.494, 8.31], [0.228, 8.742, 2.433], [7.066, 9.209, 9.025], [1.411, 9.486, 1.545], [4.38, 0.69, 0.738], [5.337, 8.389, 3.44], [1.677, 7.454, 4.929], [3.399, 4.401, 5.137], [2.292, 4.141, 7.777], [3.219, 3.718, 2.306], [4.714, 6.804, 6.084], [3.337, 8.537, 7.432], [1.944, 1.842, 3.455], [6.556, 9.344, 2.438], [6.14, 5.88, 5.826], [3.467, 0.106, 6.154], [1.915, 0.755, 5.634], [8.89, 9.401, 9.046], [4.588, 5.751, 1.945], [2.288, 5.931, 2.879], [6.549, 8.269, 7.657], [3.985, 1.194, 2.444], [5.727, 7.578, 4.929], [0.705, 0.709, 3.0], [5.945, 9.358, 0.744], [4.081, 6.074, 8.444], [9.319, 9.559, 1.123], [2.402, 0.482, 7.517], [5.798, 0.836, 5.265], [9.257, 9.371, 3.888], [7.393, 7.013, 6.919], [5.492, 4.278, 5.915], [7.011, 8.362, 5.876], [8.711, 1.284, 6.795], [7.175, 5.554, 4.494], [0.325, 8.008, 8.057], [5.388, 0.56, 3.569], [3.129, 9.393, 1.689], [0.781, 0.837, 0.119], [8.472, 7.23, 5.619], [6.247, 2.763, 1.13], [3.313, 5.769, 6.195], [8.472, 3.494, 0.218], [5.607, 7.933, 1.734], [7.666, 0.832, 8.116], [3.131, 1.9, 8.175], [3.643, 7.68, 8.942], [8.626, 9.023, 5.418], [0.344, 7.899, 6.164], [0.045, 3.946, 7.018], [9.539, 5.855, 3.697], [3.745, 9.307, 3.389], [9.109, 6.674, 7.24], [7.835, 4.31, 2.492], [0.985, 9.081, 4.974], [7.28, 0.455, 6.151], [0.503, 0.181, 6.572], [2.145, 3.323, 5.499], [2.738, 8.962, 4.704], [2.043, 8.173, 8.413], [0.895, 9.568, 8.275], [4.574, 2.125, 7.115], [4.603, 1.898, 9.147], [8.054, 7.529, 8.644], [4.869, 7.829, 7.715]], "N": [[5.506, 2.939, 9.437], [9.203, 5.215, 7.682], [6.823, 4.602, 3.485], [1.291, 6.472, 3.817], [5.752, 6.451, 1.404], [4.579, 4.299, 2.215], [2.049, 4.596, 2.282], [3.516, 6.554, 2.455], [3.024, 2.345, 2.607], [5.343, 3.421, 7.056], [2.318, 3.012, 8.786], [1.915, 2.04, 4.89], [9.205, 4.844, 2.676], [0.314, 3.483, 0.721], [7.476, 3.515, 1.342], [8.764, 2.791, 7.069], [3.101, 5.323, 7.614], [5.555, 5.423, 8.644], [4.645, 1.051, 6.161], [1.406, 3.828, 6.628], [4.745, 4.029, 4.682], [8.441, 6.213, 4.556], [7.814, 6.269, 9.456]]}}, "structure_relaxed_by_dft": {"cubic_cell_side_angstrom": 9.597, "positions_angstrom": {"B": [[5.537, 3.96, 8.382], [3.249, 7.728, 5.932], [6.366, 5.996, 0.241], [1.322, 2.658, 0.017], [8.248, 9.26, 2.561], [3.932, 7.981, 2.339], [5.739, 1.262, 1.859], [5.388, 4.227, 3.444], [4.285, 8.56, 0.677], [8.427, 5.077, 8.839], [0.682, 4.262, 1.925], [5.793, 6.398, 7.388], [8.187, 2.523, 8.362], [0.22, 8.865, 2.416], [6.991, 9.081, 9.0], [1.432, 9.57, 1.468], [4.393, 0.694, 0.749], [5.335, 8.404, 3.419], [1.708, 7.364, 5.005], [3.332, 4.501, 5.081], [2.308, 4.246, 7.713], [3.225, 3.731, 2.34], [4.7, 6.818, 6.007], [3.251, 8.602, 7.484], [2.056, 1.799, 3.558], [6.561, 9.321, 2.405], [6.131, 5.888, 5.805], [3.559, 0.098, 6.178], [1.946, 0.779, 5.757], [8.716, 8.923, 9.123], [4.571, 5.754, 1.949], [2.266, 5.943, 2.874], [6.463, 8.259, 7.596], [4.023, 1.224, 2.451], [5.741, 7.657, 4.911], [0.974, 0.558, 3.15], [5.919, 9.324, 0.714], [4.056, 6.117, 8.371], [9.452, 9.197, 0.936], [2.435, 0.533, 7.473], [5.884, 0.883, 5.234], [9.293, 9.409, 3.89], [7.363, 7.012, 6.91], [5.442, 4.308, 5.914], [7.026, 8.361, 5.842], [8.761, 1.232, 6.854], [7.183, 5.534, 4.513], [0.425, 8.17, 7.987], [5.429, 0.582, 3.548], [3.155, 9.427, 1.679], [1.006, 0.96, 0.051], [8.454, 7.21, 5.619], [6.253, 2.761, 1.125], [3.167, 5.942, 6.062], [8.505, 3.424, 0.307], [5.59, 7.918, 1.724], [7.896, 0.747, 8.287], [3.064, 1.895, 8.288], [3.652, 7.706, 8.948], [8.676, 8.982, 5.406], [0.359, 7.854, 6.175], [0.026, 3.933, 7.011], [9.538, 5.861, 3.696], [3.772, 9.336, 3.398], [9.064, 6.672, 7.228], [7.84, 4.301, 2.529], [1.021, 9.059, 4.982], [7.366, 0.463, 6.101], [0.563, 0.046, 6.624], [2.105, 3.371, 5.482], [2.777, 9.006, 4.76], [2.051, 7.95, 8.408], [0.127, 0.367, 8.224], [4.684, 2.096, 7.13], [4.631, 1.894, 9.124], [7.916, 7.438, 8.583], [4.781, 7.804, 7.598]], "N": [[5.552, 2.946, 9.412], [9.178, 5.206, 7.655], [6.819, 4.569, 3.512], [1.273, 6.485, 3.804], [5.735, 6.432, 1.402], [4.575, 4.311, 2.214], [2.045, 4.594, 2.299], [3.495, 6.56, 2.464], [3.07, 2.368, 2.689], [5.313, 3.439, 7.057], [2.382, 3.132, 8.762], [1.938, 2.059, 4.979], [9.2, 4.834, 2.695], [0.33, 3.497, 0.723], [7.486, 3.54, 1.345], [8.746, 2.773, 7.095], [3.082, 5.408, 7.519], [5.487, 5.447, 8.632], [4.757, 1.044, 6.204], [1.383, 3.854, 6.631], [4.688, 4.09, 4.69], [8.442, 6.208, 4.549], [7.752, 6.176, 9.439]]}}, "run_times": ["melt and quenches on learned NEPs in LAMMPS, and an anneal on PET-MAD-S 1.6, 6 runs (100 atoms): 3,589 to 3,844 s each on 4 vCPUs (AMD EPYC).", "r²SCAN+rVV10 relaxation in VASP, 6 runs (100 atoms): 302 to 1,402 s each on 16 vCPUs (AMD EPYC, Intel Xeon).", "r²SCAN response to a field in VASP, 3 runs (100 atoms): 595 to 2,647 s each on 16 vCPUs (AMD EPYC).", "a step, with no result: 2,351 s on 16 vCPUs (AMD EPYC).", "r²SCAN+rVV10 elastic constants in VASP, 5 runs (100 atoms): 580 to 1,482 s each on 16 vCPUs (AMD EPYC, Intel Xeon).", "HSE06 levels in VASP, 4 runs (100 atoms): 34 to 73 s each on 16 vCPUs (AMD EPYC, Intel Xeon).", "r²SCAN optical spectrum in VASP, 4 runs (100 atoms): 137 to 142 s each on 16 vCPUs (AMD EPYC).", "r²SCAN response to a field in VASP, with no result: 2,673 s on 16 vCPUs (Intel Xeon).", "r²SCAN+rVV10 force constants in VASP, with no result: 221 s on 16 vCPUs (Intel Xeon).", "r²SCAN+rVV10 force constants in VASP (100 atoms): 392 s on 16 vCPUs (AMD EPYC).", "r²SCAN+rVV10 elastic constants in VASP, with no result: 230 s on 16 vCPUs (AMD EPYC)."]}